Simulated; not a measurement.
{"formula": "HfTiCu2Si4", "space_group": "P4mm", "property": "plasma frequency and Fermi velocity", "method": {"name": "r²SCAN", "program": "The DFT code and BoltzTraP2 26.3.1", "known_error": "In our tests on 28 metals, its plasma frequencies missed the measured ones by 13% in the median and were mostly too high, most of all in the magnets Fe and FeSn, at 1.7 and 2.6 times the measured."}, "notes": ["BoltzTraP2 interpolated the bands from 420 irreducible k-points. The sums over the Fermi surface are at 300 K, without spin–orbit coupling. The plasma frequency is Drude's, unscreened. All electrons are taken to have one mean free path λ, which isn't calculated. Correlations that make electrons heavier are left out."], "structure": {"cell": {"a": 3.617, "c": 8.756}, "sites": [["Hf", "1a", 0, 0, 0], ["Ti", "1b", 0.5, 0.5, 0.4655], ["Cu", "2c", 0.5, 0, 0.7212], ["Si", "1a", 0, 0, 0.5408], ["Si", "1b", 0.5, 0.5, 0.8981], ["Si", "2c", 0.5, 0, 0.2421]], "relaxed_in": "r²SCAN", "starting_structure": "a calculated one from the Open Quantum Materials Database"}, "values": {"plasma_frequency_eV": 3.85, "rms_fermi_velocity_1e5_m_per_s": 4.46, "resistivity_times_mean_free_path_1e-16_ohm_m2": 15.9, "lowest_plasma_frequency_eV": 3.44, "highest_plasma_frequency_eV": 4.04, "resistivity_times_mean_free_path_along_best_axis_1e-16_ohm_m2": 14.6, "resistivity_times_mean_free_path_along_worst_axis_1e-16_ohm_m2": 19.1}, "ground_state": {"method": "r²SCAN", "program": "dft", "energy_above_hull_meV_per_atom": 14, "magnetic_order": "none"}, "notes_on_the_results": {"notes": ["The plasma frequency is 4.04 eV in the ab plane and 3.44 along c, with a root mean square of 3.85. On their own k-mesh, these sums have 0.41 states per eV and atom at the Fermi level.", "The resistivity times λ is 14.6 × 10⁻¹⁶ Ω m² in the ab plane and 19.1 along c, with a harmonic mean of 15.9."]}, "run_times": {"this_property": ["r²SCAN single point with band energies, 2 runs (8 atoms, 384 k-points): 15 s (bands at 75 k-points) and 19 s (bands at 168 k-points) on 4 vCPUs (AMD EPYC).", "r²SCAN single point with band energies, 3 runs (8 atoms, 384 k-points): from 9 s to 13 s (both of those: bands at 320 k-points) on 16 vCPUs (AMD EPYC), summing to 34 s.", "BoltzTraP2, band interpolation and Boltzmann transport, 3 runs (8 atoms, 4 bands): from 4 s (75 irreducible k-points) to 7 s (420 irreducible k-points) on 4 vCPUs, summing to 15 s.", "Together these used 12 vCPU-minutes."]}}